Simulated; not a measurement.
{"formula": "Y2FeNpO8", "space_group": "Cmmm", "property": "effective masses", "method": {"name": "r²SCAN+U without spin–orbit coupling or phonons, as the bare bands' conductivity masses, averaged over each edge's carriers at 300 K", "program": "The DFT code and BoltzTraP2 26.3.1"}, "notes": ["A carrier's mass is the harmonic mean over directions.", "The distance to the next band is the least at one k-point, among the states within 0.1 eV of the edge.", "The masses are averaged over magnetic domains.", "The moments are held in their order, which a real crystal may have lost at 300 K. Another order, even of nearly the same energy, can halve or double a heavy mass.", "Values are capped at 50 mₑ. A heavier mass is only rough, and the interpolation's noise can make it far too light.", "These masses can depend strongly on the U, and with the same U two codes differed by a quarter in one of our tests. Real carriers in such a crystal may hop as small polarons, which are left out.", "In reality an actinide's 5f bands are much changed by spin–orbit coupling and by correlation, which are left out, so the figures for any edge that is made of them are only a rough guide.", "The remaining notes are on the crystal's structure and ground state.", "In our tests on oxides, the gap in r²SCAN with a U missed measured ones by 0.5 eV on average, and was about as often too wide as too narrow.", "With spin–orbit coupling a gap in r²SCAN+U is usually too narrow, so it needn't be nearer the real one than the gap without.", "r²SCAN+U can choose the wrong magnetic order, or give one to a crystal that really has none."], "caution": "Some of these results are doubtful; see the notes after them.", "structure": {"cell": {"a": 6.771, "b": 7.146, "c": 6.788}, "sites": [["Y", "4k", 0, 0, 0.2368], ["Fe", "2b", 0.5, 0, 0], ["Np", "2c", 0.5, 0, 0.5], ["O", "4g", 0.2202, 0, 0], ["O", "4h", 0.2071, 0, 0.5], ["O", "8n", 0, 0.3202, 0.2675]], "relaxed_in": "r²SCAN+U (U = 2.5 eV on Fe)", "starting_structure": "a calculated one from the Alexandria database"}, "values": {"electron_mass_mₑ": "over 50", "electron_masses_by_direction_mₑ": {"along b": "over 50", "along a": "over 50", "along c": "over 50"}, "electron_density_of_states_mass_mₑ": 24, "effective_density_of_conduction_states_at_300_K_per_cm3": 2.9e+21, "distance_to_the_next_conduction_band_of_its_spin_eV": 0.04, "hole_mass_mₑ": 3.1, "hole_masses_by_direction_mₑ": {"along a": 1.6, "along c": 3.9, "along b": 17}, "hole_density_of_states_mass_mₑ": 3.7, "effective_density_of_valence_states_at_300_K_per_cm3": 1.8e+20, "distance_to_the_next_valence_band_of_its_spin_eV": 0.02}, "ground_state": {"method": "r²SCAN+U", "program": "dft", "energy_above_hull_meV_per_atom": 123, "magnetic_order": "antiferromagnetic"}, "notes_on_the_results": {"notes": ["Electrons: 58 mₑ along b, 80 along a and 9200 along c, with a harmonic mean of 100. Their density-of-states mass, with all bands and valleys, is 23.8 mₑ. At the edge's own wavevector, the next band of its spin lies 0.06 eV higher. Among the states within 0.1 eV of the edge, that vertical distance falls to about 0.04 eV.", "The gap of these bands, 1.04 eV, is well under HSE06's, 2.67, but HSE06 can overstate the gaps of such compounds, so either may be the nearer.", "The magnetic cell is twice as large as the crystal's primitive cell. That folds the bands, so the next band can be the same one, brought from another wavevector."], "on_the_method": {"known_error": "We have no test on magnets or on bands as narrow as its electrons' and holes', whose masses depend strongly on the functional and the U, and whose real carriers often hop as small polarons."}}, "run_times": {"this_property": ["r²SCAN+U single point with band energies, 5 runs (24 atoms, 128 k-points, spin-polarised): from 98 s (bands at 48 k-points) to 4.5 min (bands at 320 k-points) on 16 vCPUs (Intel Xeon), summing to 16 min.", "BoltzTraP2, band interpolation and Boltzmann transport (24 atoms, 18 bands, 558 irreducible k-points): 12 s on 4 vCPUs (AMD EPYC).", "Together these used 4.2 vCPU-hours."]}}